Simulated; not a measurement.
{"material": "Ir(001) on La₂SiO₅(100) (X1 oxyorthosilicate structure)", "family": "metal films on oxides and halides", "design": {"metal": "Ir(001)", "substrate": "La2SiO5(100)"}, "interface": "Ir(001) on La₂SiO₅(100) (X1 oxyorthosilicate structure)", "metal_structure": "fcc", "model": "A clean film on a clean face, at 0 K. It is strained to a common cell with at least six of its atoms to a layer, and never to a smaller one or a multiple of that, even where the two lattices match, so it usually meets the face at many different sites. The work of adhesion is the work to part them, or twice the metal's surface energy if that is less. The contact angle follows from it by the Young–Dupré equation.", "method": "r²SCAN+rVV10 with PAW at 450 eV, in the DFT code. The learned potential PET-MAD searched for the face's reconstruction and the film's placing, and DFT relaxed the lowest that it found, with the ceramic's lower half held and the film's outer layers rigid. There is no dipole correction. Each material's crystal and surface energy, and an insulator's band edges, were calculated once beforehand, and aren't among this design's timed runs.", "check_against_measurements": {"summary": "The work of adhesion was compared with published wetting, mostly read at second hand (Harding 1970, Ogino 1973, Li 1992, Gladkikh 2015, and others). Nearly all is of liquid drops, whose works were divided by 0.78, the median ratio of the liquids' measured tensions to the calculated surface energies. On 46 pairs, changes were 0.73 J/m² off, against 0.84 for predicting none, but changes of substrate alone were no better than predicting none, and Fe, Co and Ni on silica came out about 1 J/m² too low. So the least change is supported only for a change of metal. A single contact angle, fitted to all pairs, does better, at 0.60. Pairs that reacted in the laboratory were left out, though some are allowed here, such as Ti on MgO. The angle was not scored, and the height and the barrier are unchecked. Three pairs that were found later, on Y₂O₃ and BaTiO₃, were missed by 0.4 to 0.6 J/m², and leave those figures nearly as they are. Only 16 of the listed crystals were compared, so the rest are unchecked, as are films of Sb, Bi and compounds.", "properties": {"work of adhesion": {"bar": "missed, with an error in a change of 0.73 J/m² where at most 0.45 was allowed, and 73% of signs right where 80% were needed", "least_change_taken_as_resolved": "0.8 J/m²"}}, "failed": {"a work of adhesion's change between two substrates": "an error in a change of 0.68 J/m², against a bar of 0.45 and 0.60 for predicting no change"}}, "warnings": ["To fit the cell, the film is strained by over 7% in one direction, far more than a thick film would hold. The work to part is that strained film's, while the metal's surface energy, which sets the contact angle and caps the work of adhesion, is the unstrained one."], "caution": "Some of these results are doubtful; see the notes after them.", "work_of_adhesion_J_per_m2": 1.5, "work_to_part_J_per_m2": 1.5, "work_to_part_before_sides_relax_J_per_m2": 2.03, "work_to_part_by_PET_MAD_J_per_m2": 1.48, "given_back_as_sides_relax_J_per_m2": {"film": 0.11, "ceramic": 0.42}, "contact_angle_degrees": 125, "metal_surface_energy_J_per_m2": 3.55, "ceramic_surface_energy_mean_of_both_faces_J_per_m2": 1.08, "first_layer_above_highest_ceramic_atom_angstrom": 2.32, "first_layer_to_nearest_ceramic_atom": {"Ir–O": {"least_angstrom": 2.1, "mean_angstrom": 2.99, "film_atoms": 15, "film_atoms_near_the_least": 5, "near_means_within_angstrom": 0.35}, "Ir–La": {"least_angstrom": 2.92, "mean_angstrom": 3.49, "film_atoms": 15, "film_atoms_near_the_least": 4, "near_means_within_angstrom": 0.35}, "Ir–Si": {"least_angstrom": 3.21, "mean_angstrom": 3.84, "film_atoms": 15, "film_atoms_near_the_least": 5, "near_means_within_angstrom": 0.35}}, "in_the_top_angstrom_of_a_cell_of_the_bare_face": "6 O, 2 La and 2 Si", "area_angstrom2": 104.9, "film_principal_strains": [0.0373, -0.0825], "angle_as_laid_between_film_shortest_in_plane_bond_and_face_shortest_repeat_degrees": 0.0, "k_mesh": [4, 2, 1], "electron_barrier_with_HSE06_edges_eV": 3.37, "ceramic_HSE06_gap_on_its_mesh_eV": 6.28, "barrier_range_over_the_middle_atoms_eV": 0.74, "barrier_definition": "The bulk's HSE06 conduction edge, lined up on the electrostatic potential at the slab's middle atoms, less the slab's r²SCAN+rVV10 Fermi level. The range is the span of those atoms' line-ups. That span is between single sites of a thin, relaxed slab, and isn't the mean's error. In 173 test designs the innermost atoms alone moved the mean by at most about 0.25 eV.", "bulk_HSE06_and_r2SCAN_edges_seconds_on_16_CPUs": 377, "crystals": ["La₂SiO₅ is indexed in P21/c, with a = 9.288 Å, b = 7.463 Å, c = 7.031 Å, β = 108.5°, as DFT relaxed it. It started from the Materials Project's entry mp-5152, which PET-MAD relaxed first."], "structure_relaxed_by_PET_MAD": {"cell_angstrom": [[-7.463, 0.0, 0.0], [0.0, -14.063, 0.0], [0.0, 0.0, 26.26]], "elements": ["O", "O", "O", "O", "La", "La", "La", "La", "O", "O", "O", "O", "Si", "Si", "Si", "Si", "O", "O", "O", "O", "O", "O", "O", "O", "O", "O", "O", "O", "La", "La", "La", "La", "La", "La", "La", "La", "O", "O", "O", "O", "O", "O", "O", "O", "O", "O", "O", "O", "Si", "Si", "Si", "Si", "O", "O", "O", "O", "La", "La", "La", "La", "O", "O", "O", "O", "Ir", "Ir", "Ir", "Ir", "Ir", "Ir", "Ir", "Ir", "Ir", "Ir", "Ir", "Ir", "Ir", "Ir", "Ir", "Ir", "Ir", "Ir", "Ir", "Ir", "Ir", "Ir", "Ir", "Ir", "Ir", "Ir", "Ir", "Ir", "Ir", "Ir", "Ir", "Ir", "Ir", "Ir", "Ir", "Ir", "Ir", "Ir", "Ir", "Ir", "Ir", "Ir", "Ir", "Ir", "Ir", "Ir", "Ir", "Ir", "Ir", "Ir", "Ir", "Ir", "Ir", "Ir", "Ir", "Ir", "Ir", "Ir", "Ir", "Ir"], "positions_angstrom": [[-2.059, -3.655, 5.5], [-2.059, -10.687, 5.5], [-1.668, -0.139, 5.501], [-1.668, -7.17, 5.501], [-4.406, -3.76, 5.561], [-4.406, -10.791, 5.561], [-6.784, -0.244, 5.561], [-6.784, -7.275, 5.561], [-4.18, -1.433, 5.518], [-4.18, -8.465, 5.518], [-7.01, -4.949, 5.517], [-7.01, -11.98, 5.517], [-0.591, -3.838, 6.141], [-0.591, -10.869, 6.141], [-3.137, -0.322, 6.142], [-3.137, -7.353, 6.142], [-4.153, -6.03, 6.192], [-4.153, -13.062, 6.192], [-7.038, -2.514, 6.192], [-7.038, -9.546, 6.192], [-0.87, -4.089, 7.774], [-0.87, -11.12, 7.774], [-2.858, -0.572, 7.774], [-2.858, -7.604, 7.774], [-6.56, -0.21, 7.823], [-6.56, -7.241, 7.823], [-4.633, -3.725, 7.822], [-4.633, -10.756, 7.822], [-4.654, -6.041, 8.697], [-4.654, -13.072, 8.697], [-6.54, -2.526, 8.697], [-6.54, -9.557, 8.697], [-0.962, -6.272, 8.972], [-0.954, -13.301, 9.0], [-2.798, -2.746, 9.019], [-2.775, -9.794, 8.989], [-2.838, -5.05, 9.799], [-2.814, -12.08, 9.772], [-0.901, -1.562, 9.792], [-0.907, -8.566, 9.773], [-4.772, -1.288, 9.953], [-4.759, -8.305, 9.988], [-6.428, -4.851, 9.973], [-6.402, -11.815, 9.95], [-0.602, -6.225, 11.437], [-0.429, -13.247, 11.463], [-3.36, -2.731, 11.531], [-3.218, -9.758, 11.447], [-4.26, -1.339, 11.539], [-4.29, -8.502, 11.567], [-6.92, -5.032, 11.553], [-6.889, -11.932, 11.532], [-0.372, -3.746, 11.954], [-0.525, -10.769, 11.848], [-3.105, -0.214, 11.768], [-3.258, -7.314, 12.014], [-0.803, -1.424, 12.167], [-0.903, -8.501, 12.162], [-2.882, -5.01, 12.165], [-2.798, -11.989, 12.179], [-5.59, -1.149, 12.461], [-5.632, -8.746, 12.45], [-5.611, -5.449, 12.433], [-5.559, -11.958, 12.458], [-10.742, -21.598, 14.938], [-10.722, -18.761, 15.04], [-10.723, -15.982, 15.0], [-10.72, -13.178, 15.005], [-10.711, -24.402, 14.978], [-7.99, -21.572, 14.999], [-7.987, -18.781, 14.991], [-7.994, -15.984, 15.048], [-8.002, -13.164, 14.97], [-8.001, -24.424, 14.962], [-13.088, -22.958, 14.572], [-13.106, -20.04, 14.573], [-13.088, -17.369, 14.767], [-13.073, -14.692, 14.583], [-13.085, -25.871, 14.576], [-11.862, -22.984, 16.894], [-11.863, -20.23, 16.909], [-11.845, -17.364, 16.984], [-11.859, -14.573, 16.921], [-11.858, -11.744, 16.895], [-9.359, -23.002, 16.85], [-9.361, -20.197, 16.858], [-9.358, -17.378, 16.874], [-9.357, -14.555, 16.866], [-9.354, -11.747, 16.859], [-6.856, -23.028, 16.892], [-6.857, -20.177, 16.915], [-6.871, -17.39, 16.985], [-6.852, -14.527, 16.914], [-6.85, -11.756, 16.896], [-10.601, -21.597, 18.843], [-10.601, -18.784, 18.843], [-10.601, -15.972, 18.843], [-10.601, -13.159, 18.843], [-10.601, -24.409, 18.843], [-8.113, -21.597, 18.843], [-8.113, -18.784, 18.843], [-8.113, -15.972, 18.843], [-8.113, -13.159, 18.843], [-8.113, -24.409, 18.843], [-13.089, -21.597, 18.843], [-13.089, -18.784, 18.843], [-13.089, -15.972, 18.843], [-13.089, -13.159, 18.843], [-13.089, -24.409, 18.843], [-11.845, -23.003, 20.76], [-11.845, -20.19, 20.76], [-11.845, -17.378, 20.76], [-11.845, -14.565, 20.76], [-11.845, -11.753, 20.76], [-9.357, -23.003, 20.76], [-9.357, -20.19, 20.76], [-9.357, -17.378, 20.76], [-9.357, -14.565, 20.76], [-9.357, -11.753, 20.76], [-6.87, -23.003, 20.76], [-6.87, -20.19, 20.76], [-6.87, -17.378, 20.76], [-6.87, -14.565, 20.76], [-6.87, -11.753, 20.76]]}, "structure_relaxed_by_DFT": {"cell_angstrom": [[-7.463, 0.0, 0.0], [0.0, -14.063, 0.0], [0.0, 0.0, 26.26]], "elements": ["O", "O", "O", "O", "La", "La", "La", "La", "O", "O", "O", "O", "Si", "Si", "Si", "Si", "O", "O", "O", "O", "O", "O", "O", "O", "O", "O", "O", "O", "La", "La", "La", "La", "La", "La", "La", "La", "O", "O", "O", "O", "O", "O", "O", "O", "O", "O", "O", "O", "Si", "Si", "Si", "Si", "O", "O", "O", "O", "La", "La", "La", "La", "O", "O", "O", "O", "Ir", "Ir", "Ir", "Ir", "Ir", "Ir", "Ir", "Ir", "Ir", "Ir", "Ir", "Ir", "Ir", "Ir", "Ir", "Ir", "Ir", "Ir", "Ir", "Ir", "Ir", "Ir", "Ir", "Ir", "Ir", "Ir", "Ir", "Ir", "Ir", "Ir", "Ir", "Ir", "Ir", "Ir", "Ir", "Ir", "Ir", "Ir", "Ir", "Ir", "Ir", "Ir", "Ir", "Ir", "Ir", "Ir", "Ir", "Ir", "Ir", "Ir", "Ir", "Ir", "Ir", "Ir", "Ir", "Ir", "Ir", "Ir", "Ir", "Ir"], "positions_angstrom": [[-2.059, -3.655, 5.5], [-2.059, -10.687, 5.5], [-1.668, -0.139, 5.501], [-1.668, -7.17, 5.501], [-4.406, -3.76, 5.561], [-4.406, -10.791, 5.561], [-6.784, -0.244, 5.561], [-6.784, -7.275, 5.561], [-4.18, -1.433, 5.518], [-4.18, -8.465, 5.518], [-7.01, -4.949, 5.517], [-7.01, -11.98, 5.517], [-0.591, -3.838, 6.141], [-0.591, -10.869, 6.141], [-3.137, -0.322, 6.142], [-3.137, -7.353, 6.142], [-4.153, -6.03, 6.192], [-4.153, -13.062, 6.192], [-7.038, -2.514, 6.192], [-7.038, -9.546, 6.192], [-0.87, -4.089, 7.774], [-0.87, -11.12, 7.774], [-2.858, -0.572, 7.774], [-2.858, -7.604, 7.774], [-6.56, -0.21, 7.823], [-6.56, -7.241, 7.823], [-4.633, -3.725, 7.822], [-4.633, -10.756, 7.822], [-4.654, -6.041, 8.697], [-4.654, -13.072, 8.697], [-6.54, -2.526, 8.697], [-6.54, -9.557, 8.697], [-0.962, -6.283, 8.912], [-0.964, -13.318, 8.954], [-2.795, -2.761, 8.967], [-2.766, -9.793, 8.96], [-2.842, -5.078, 9.818], [-2.816, -12.057, 9.754], [-0.911, -1.572, 9.78], [-0.893, -8.566, 9.761], [-4.776, -1.321, 9.928], [-4.67, -8.138, 10.104], [-6.45, -4.842, 9.963], [-6.403, -11.813, 9.921], [-0.623, -6.254, 11.407], [-0.422, -13.267, 11.436], [-3.335, -2.73, 11.53], [-3.191, -9.725, 11.44], [-4.264, -1.354, 11.505], [-4.283, -8.512, 11.663], [-6.939, -5.06, 11.528], [-6.89, -11.95, 11.494], [-0.399, -3.796, 11.992], [-0.525, -10.792, 11.821], [-3.13, -0.208, 11.706], [-3.308, -7.421, 12.486], [-0.868, -1.436, 12.124], [-0.865, -8.529, 12.147], [-2.827, -4.992, 12.14], [-2.788, -11.991, 12.131], [-5.599, -1.203, 12.436], [-5.68, -8.828, 12.433], [-5.617, -5.474, 12.4], [-5.55, -11.961, 12.416], [-10.782, -21.583, 14.74], [-10.759, -18.758, 15.004], [-10.74, -15.982, 14.947], [-10.746, -13.172, 14.96], [-10.741, -24.431, 14.935], [-7.958, -21.579, 14.971], [-7.986, -18.776, 14.923], [-7.985, -15.967, 15.011], [-7.987, -13.175, 14.922], [-7.981, -24.42, 14.914], [-13.106, -23.049, 14.53], [-13.134, -20.04, 14.513], [-13.099, -17.37, 14.687], [-13.071, -14.69, 14.525], [-13.11, -25.862, 14.513], [-11.87, -22.972, 16.839], [-11.872, -20.276, 16.835], [-11.857, -17.349, 16.921], [-11.868, -14.574, 16.878], [-11.864, -11.748, 16.855], [-9.378, -22.98, 16.706], [-9.376, -20.206, 16.732], [-9.366, -17.38, 16.776], [-9.364, -14.549, 16.764], [-9.363, -11.747, 16.743], [-6.875, -23.04, 16.864], [-6.869, -20.155, 16.872], [-6.874, -17.396, 16.926], [-6.859, -14.527, 16.869], [-6.859, -11.765, 16.862], [-10.611, -21.597, 18.789], [-10.611, -18.784, 18.789], [-10.611, -15.972, 18.789], [-10.611, -13.159, 18.789], [-10.611, -24.409, 18.789], [-8.123, -21.597, 18.789], [-8.123, -18.784, 18.789], [-8.123, -15.972, 18.789], [-8.123, -13.159, 18.789], [-8.123, -24.409, 18.789], [-13.098, -21.597, 18.789], [-13.098, -18.784, 18.789], [-13.098, -15.972, 18.789], [-13.098, -13.159, 18.789], [-13.098, -24.409, 18.789], [-11.855, -23.003, 20.706], [-11.855, -20.191, 20.706], [-11.855, -17.378, 20.706], [-11.855, -14.566, 20.706], [-11.855, -11.753, 20.706], [-9.367, -23.003, 20.706], [-9.367, -20.191, 20.706], [-9.367, -17.378, 20.706], [-9.367, -14.566, 20.706], [-9.367, -11.753, 20.706], [-6.879, -23.003, 20.706], [-6.879, -20.191, 20.706], [-6.879, -17.378, 20.706], [-6.879, -14.566, 20.706], [-6.879, -11.753, 20.706]]}, "notes_on_the_results": {"warnings": ["The first layer's atoms have moved sideways against one another by 0.7 Å in rms, so that layer has turned or rearranged under the rest of the film, and the results are for that structure. In PET-MAD this placing takes 1.48 J/m² to part, against a median of 0.98 for all 16.", "The ceramic's top, from which the height is taken, is at its highest O, and 0.31 Å above the bare face's. Of the atoms in its outer 1 Å, 5 of 12 O have risen by 0.22 to 0.35 Å, 1 of 4 Si has risen by 0.14 Å and 3 of 12 O have sunk by 0.14 to 0.43 Å. The rest have kept their heights within 0.1 Å."]}, "run_times": ["search of a film's placings with PET-MAD (124 atoms): 124 s on 16 vCPUs (AMD EPYC).", "r²SCAN+rVV10 relaxation of a slab, 5 runs (60 to 124 atoms): 54 to 798 s each on 16 vCPUs (AMD EPYC, Intel Xeon).", "r²SCAN+rVV10 levels of a slab (124 atoms): 103 s on 16 vCPUs (Intel Xeon)."]}